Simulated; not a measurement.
{"formula": "Tl2OsCl4F2", "space_group": "C2/m", "property": "Mössbauer parameters", "of": {"nucleus": "189Os"}, "method": {"name": "r²SCAN+rVV10", "program": "dft", "known_error": "These runs use the DFT code's usual PAW data, as the ground state did."}, "notes": ["The parameters are for atoms at rest. Velocities are for the γ ray of 36.2 keV. The coupling is eQVzz, for the ground level's tabulated quadrupole moment Q of +860 mb (Stone, IAEA, INDC(NDS)-0833, 2021).", "The hyperfine field rests on the calculated magnetic order, leaves out its orbital and dipolar parts, which can be as large, and isn't given as a value. It has hardly been tested at this nucleus, and may be several times off.", "The isomer shift is against a source of ¹⁸⁹Ir, from the density at the nucleus by a straight line that is fitted to the measured shifts of 5 sites. So few sites, none of them in an alloy, make the known error itself unsure, and three of them are complex ions, which we calculated in salts of our own choice. We haven't compared this nucleus's calculated couplings with measured ones.", "Spin–orbit coupling is left out, which can move the gradients at and beside Tl and Os. In our tests it moved some heavy elements' by next to nothing, and Bi's in Bi₂Se₃ by over half.", "The gradients are those of the magnetic state, whose order, uneven filling of the orbitals or slight distortion can give a site a gradient or an asymmetry that the structure's symmetry forbids.", "The gradient at Os depends on how its open d shell is filled, which spin–orbit coupling, left out here, can change. In our tests on four salts of Fe with nearly degenerate d orbitals, the splittings were mostly 1.6 to 3 times too large.", "The remaining notes are on the crystal's structure and ground state.", "Without a U, the gap in r²SCAN+rVV10 of a compound with moments on an open d shell can be several times too narrow.", "With spin–orbit coupling a gap in r²SCAN+rVV10 is usually too narrow, so it needn't be nearer the real one than the gap without.", "The magnetic orders were compared without spin–orbit coupling, which is strong on Os, and can change which is lowest.", "r²SCAN+rVV10 can choose the wrong magnetic order, or give one to a crystal that really has none."], "structure": {"cell": {"a": 10.909, "b": 6.875, "c": 5.483, "beta": 99.59}, "sites": [["Tl", "4i", 0.3354, 0, 0.6939], ["Os", "2a", 0, 0, 0], ["Cl", "8j", 0.0988, 0.2436, 0.8041], ["F", "4i", 0.1377, 0, 0.2656]], "relaxed_in": "r²SCAN+rVV10", "starting_structure": "a calculated one from the Alexandria database"}, "values": {"sites": {"Os": {"isomer_shift_mm_per_s": 0.99, "quadrupole_coupling_mm_per_s": 15.99, "Vzz_1e21_V_per_m2": 22.4, "asymmetry": 0.02, "Vzz_axis": "towards a neighbouring F", "contact_hyperfine_field_T": null}}}, "ground_state": {"method": "r²SCAN+rVV10", "program": "dft", "energy_above_hull_meV_per_atom": 9, "magnetic_order": "antiferromagnetic"}, "notes_on_the_results": {"notes": ["At Os the calculation gives a contact hyperfine field of size 78.6 T.", "By Löwdin's projections in the DFT code, Os's d orbitals hold 6.12 electrons, and dxy + dx²−y² − (dxz + dyz)/2 − dz² is +0.86, with z along the axis of Vzz. These counts move charge from anions to cations, so they compare only between sites with like neighbours, and to about 0.03 electron. A positive imbalance makes Vzz more positive, but uneven p orbitals, which aren't counted, often outweigh it."]}, "run_times": {"this_property": ["r²SCAN+rVV10 single point with electric field gradients (18 atoms, 108 k-points, spin-polarised): 2.7 min on 4 vCPUs (Intel Xeon).", "r²SCAN+rVV10 single point (18 atoms, 108 k-points, spin-polarised): 74 s on 16 vCPUs (Intel Xeon).", "Together these used 31 vCPU-minutes."]}}